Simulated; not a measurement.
{"material": "amorphous Be₀.₆Ti₀.₄O₁.₄ on 4H-SiC", "family": "amorphous insulators on GaN and silicon carbide", "design": {"channel": "4H-SiC", "host": "Be", "guest": "Ti", "share": 0.4, "nitrogen": 0}, "what": "one cell of amorphous Be₀.₆Ti₀.₄O₁.₄", "formula": "Be30Ti20O70", "method": "Quenched from the melt with the learned potential PET-MAD, which also gave the vibrations, and relaxed with its cell in r²SCAN (our DFT code). The gap with vibrations is from one snapshot, so its difference from the gap at rest is noisy. A gap is at Γ. It passes over one filled level for every 20 anions, and up to as many empty ones that are spread over fewer than ten atoms. The optical permittivity is from r²SCAN in VASP.", "check_against_measurements": {"summary": "Barriers for holes were compared with 18 photoemission values from three groups, mostly of simple oxides on GaN. A change of insulator within one group's values was 0.63 eV off, against 1.03 eV for predicting no change, but among the metal oxides alone it was hardly better than predicting no change. Barriers for electrons failed the same check (1.6 eV off, no better than no change), and oxynitrides, the interface's own dipole and the other properties are unchecked.", "properties": {"barrier for holes": {"bar": "missed, with an error in a change of 0.63 eV, where 0.5 was allowed and predicting no change gives 1.03", "least_change_taken_as_resolved": "0.65 eV"}}, "failed": {"barrier for electrons": "an error in a change of 1.63 eV, against a bar of 0.50 and 1.60 for predicting no change"}}, "known_limit": "Against 12 measured cases on GaN and SiC, ten of this method's conduction edges were within about 0.8 eV, as often high as low. MgO's was about 3 eV too low, and that of an oxide of Al and Ti 1.5 eV too high. So a change in the barrier for electrons between insulators was no better than predicting none.", "caveats": ["By our own rule, a cell is partly crystallised if its cations' strongest Bragg peak is over half a perfect crystal's. Glassy ones have 0.15 to 0.4 of it, and some lie between.", "The hybrid's gaps of these glasses can miss those of real films by about 2 eV either way. Silica's is 9.9 eV against a measured 8.9 (Afanas'ev and Stesmans, 2000), and MgO's barriers on GaN are 2.3 eV for holes and 0.1 for electrons, against a measured 1.2 and 2.8 (Supardan and colleagues, 2019)."], "quench_ps": 14.4, "partly_crystallised": false, "density_g_cm3": 2.898, "optical_permittivity_zz": 3.665, "gap_ev": {"r2scan": 3.561, "hse06": 4.833, "dielectric_dependent_pbe0": 5.836, "dielectric_dependent_pbe0_with_vibrations": 5.693}, "cations": {"Be": {"anions_around": 3.633, "median_bond_angstrom": 1.605}, "Ti": {"anions_around": 5.2, "median_bond_angstrom": 1.906}}, "largest_force_left_ev_angstrom": 0.042, "structure_from_learned_potential": {"lattice_angstrom": [[10.959, 0.0, 0.0], [0.0, 10.959, 0.0], [0.0, 0.0, 10.959]], "sites_fractional": [["Ti", 0.1523, 0.671, 0.3435], ["Be", 0.2522, 0.1026, 0.1218], ["Ti", 0.4384, 0.8122, 0.4197], ["Be", 0.2535, 0.1438, 0.5547], ["Ti", 0.1336, 0.8542, 0.0262], ["O", 0.5777, 0.4889, 0.5358], ["O", 0.2932, 0.1179, 0.6957], ["O", 0.4143, 0.34, 0.3961], ["O", 0.2086, 0.419, 0.8181], ["Be", 0.803, 0.0815, 0.7072], ["O", 0.7228, 0.4989, 0.8423], ["Be", 0.085, 0.3167, 0.5031], ["O", 0.093, 0.2256, 0.7732], ["O", 0.7953, 0.1515, 0.5893], ["Ti", 0.0759, 0.9073, 0.5055], ["Be", 0.4197, 0.8195, 0.9209], ["O", 0.8103, 0.3818, 0.6649], ["Be", 0.3528, 0.7996, 0.1668], ["O", 0.7452, 0.5452, 0.2542], ["Ti", 0.8994, 0.3697, 0.3644], ["O", 0.9507, 0.3671, 0.8649], ["O", 0.6938, 0.7187, 0.8789], ["O", 0.2146, 0.1598, 0.9773], ["O", 0.9796, 0.8023, 0.61], ["O", 0.1009, 0.8257, 0.3652], ["O", 0.9746, 0.1632, 0.9921], ["Ti", 0.357, 0.5638, 0.1721], ["O", 0.5388, 0.0752, 0.321], ["Ti", 0.6908, 0.89, 0.0506], ["O", 0.397, 0.3006, 0.9109], ["O", 0.886, 0.5307, 0.0429], ["O", 0.3213, 0.8571, 0.0336], ["Be", 0.4765, 0.352, 0.8037], ["O", 0.5338, 0.8998, 0.9914], ["O", 0.8389, 0.1614, 0.8189], ["O", 0.6919, 0.0002, 0.1607], ["O", 0.9929, 0.7715, 0.0917], ["O", 0.4298, 0.6827, 0.89], ["Be", 0.7003, 0.1923, 0.476], ["Ti", 0.2514, 0.2324, 0.8331], ["O", 0.1439, 0.9983, 0.1157], ["Ti", 0.7551, 0.3329, 0.8319], ["Ti", 0.5809, 0.5977, 0.9013], ["Be", 0.4852, 0.3676, 0.2643], ["Be", 0.0201, 0.5294, 0.5714], ["Ti", 0.8954, 0.6554, 0.1486], ["Be", 0.976, 0.2214, 0.8515], ["Be", 0.8547, 0.2787, 0.5741], ["Ti", 0.08, 0.7341, 0.7388], ["O", 0.2261, 0.2802, 0.5004], ["O", 0.8124, 0.9596, 0.9507], ["O", 0.6095, 0.3215, 0.2172], ["O", 0.7655, 0.1187, 0.3705], ["Be", 0.0939, 0.0728, 0.995], ["O", 0.9919, 0.593, 0.7101], ["O", 0.4668, 0.7031, 0.1569], ["Be", 0.095, 0.468, 0.2338], ["Be", 0.4428, 0.0213, 0.2393], ["O", 0.2392, 0.6406, 0.6955], ["O", 0.0171, 0.591, 0.2575], ["O", 0.4905, 0.5219, 0.2947], ["O", 0.6066, 0.2754, 0.7743], ["Be", 0.471, 0.476, 0.6407], ["Be", 0.3447, 0.3551, 0.5396], ["O", 0.3711, 0.3559, 0.1723], ["Be", 0.8723, 0.1034, 0.4626], ["Be", 0.8737, 0.8929, 0.6007], ["O", 0.4251, 0.3239, 0.6573], ["O", 0.4857, 0.4972, 0.7837], ["O", 0.0594, 0.4002, 0.6134], ["O", 0.8982, 0.51, 0.4693], ["Ti", 0.2568, 0.3236, 0.316], ["O", 0.0831, 0.948, 0.9067], ["Ti", 0.6121, 0.6544, 0.2384], ["O", 0.0909, 0.3968, 0.1078], ["Be", 0.2621, 0.6093, 0.5523], ["Be", 0.2408, 0.0821, 0.3774], ["O", 0.1647, 0.6977, 0.8999], ["Ti", 0.279, 0.5839, 0.85], ["Ti", 0.7079, 0.4138, 0.1374], ["O", 0.3925, 0.0708, 0.1188], ["O", 0.918, 0.9725, 0.4919], ["Be", 0.3629, 0.3705, 0.0291], ["O", 0.5984, 0.5272, 0.0547], ["Be", 0.86, 0.0919, 0.9456], ["Be", 0.468, 0.4852, 0.4366], ["O", 0.9253, 0.7652, 0.836], ["Be", 0.0811, 0.3774, 0.7523], ["O", 0.958, 0.2402, 0.475], ["Be", 0.4865, 0.1221, 0.4406], ["O", 0.2343, 0.5008, 0.2807], ["O", 0.7356, 0.7488, 0.145], ["O", 0.3536, 0.09, 0.4621], ["O", 0.1255, 0.5994, 0.4939], ["Be", 0.4155, 0.9682, 0.033], ["O", 0.247, 0.7016, 0.1921], ["O", 0.3812, 0.9092, 0.8157], ["Be", 0.6734, 0.0713, 0.2809], ["O", 0.36, 0.502, 0.5425], ["O", 0.8103, 0.9428, 0.7131], ["O", 0.4472, 0.8854, 0.5649], ["O", 0.7609, 0.6381, 0.6404], ["Ti", 0.9517, 0.364, 0.0403], ["O", 0.5722, 0.179, 0.533], ["O", 0.3161, 0.7045, 0.4398], ["Be", 0.5426, 0.2459, 0.6474], ["O", 0.1473, 0.0573, 0.4825], ["O", 0.3267, 0.5101, 0.0167], ["Be", 0.8482, 0.8837, 0.8355], ["O", 0.3847, 0.8949, 0.2791], ["O", 0.587, 0.7407, 0.3761], ["O", 0.8679, 0.3431, 0.2011], ["Ti", 0.3319, 0.9487, 0.6751], ["O", 0.2316, 0.1665, 0.2618], ["Ti", 0.7472, 0.4908, 0.5527], ["Ti", 0.8279, 0.63, 0.7874], ["O", 0.7578, 0.3159, 0.9987], ["O", 0.7537, 0.3355, 0.4516], ["O", 0.1846, 0.8692, 0.6466], ["O", 0.0776, 0.3689, 0.3473]]}, "structure_after_r2scan": {"lattice_angstrom": [[10.818, -0.166, -0.074], [-0.166, 11.523, -0.003], [-0.074, -0.003, 10.795]], "sites_fractional": [["Ti", 0.154, 0.6686, 0.3453], ["Be", 0.2555, 0.0859, 0.1223], ["Ti", 0.445, 0.8038, 0.4191], ["Be", 0.253, 0.1381, 0.5447], ["Ti", 0.1326, 0.8452, 0.0231], ["O", 0.5742, 0.4764, 0.533], ["O", 0.2932, 0.1037, 0.6871], ["O", 0.3992, 0.3458, 0.3897], ["O", 0.1837, 0.4713, 0.8356], ["Be", 0.8189, 0.0901, 0.7174], ["O", 0.7262, 0.4995, 0.8365], ["Be", 0.0866, 0.3081, 0.5383], ["O", 0.1077, 0.2415, 0.79], ["O", 0.7967, 0.1493, 0.5937], ["Ti", 0.0724, 0.9063, 0.4936], ["Be", 0.4287, 0.8191, 0.9177], ["O", 0.811, 0.3746, 0.6673], ["Be", 0.3547, 0.7919, 0.1642], ["O", 0.7449, 0.5526, 0.2517], ["Ti", 0.9055, 0.3654, 0.3694], ["O", 0.9541, 0.3643, 0.8716], ["O", 0.6906, 0.7094, 0.87], ["O", 0.2259, 0.1217, 0.97], ["O", 0.974, 0.8046, 0.5999], ["O", 0.0988, 0.8148, 0.3623], ["O", 0.9854, 0.1465, 0.9906], ["Ti", 0.3533, 0.569, 0.1734], ["O", 0.5479, 0.0511, 0.3343], ["Ti", 0.7011, 0.8896, 0.0534], ["O", 0.3688, 0.3097, 0.9022], ["O", 0.891, 0.5558, 0.0304], ["O", 0.3252, 0.8514, 0.0318], ["Be", 0.462, 0.3569, 0.799], ["O", 0.5403, 0.8998, 0.9927], ["O", 0.8317, 0.1725, 0.8311], ["O", 0.703, 0.9883, 0.1711], ["O", 0.9949, 0.7733, 0.0981], ["O", 0.439, 0.6877, 0.8895], ["Be", 0.6992, 0.1933, 0.4738], ["Ti", 0.2593, 0.1959, 0.8316], ["O", 0.1474, 0.9821, 0.1151], ["Ti", 0.7505, 0.3387, 0.8326], ["Ti", 0.5758, 0.5929, 0.8978], ["Be", 0.4713, 0.3726, 0.2583], ["Be", 0.024, 0.5244, 0.5757], ["Ti", 0.8946, 0.6607, 0.1538], ["Be", 0.9818, 0.2259, 0.8703], ["Be", 0.8485, 0.2759, 0.5757], ["Ti", 0.0761, 0.732, 0.7255], ["O", 0.2183, 0.2707, 0.5052], ["O", 0.8217, 0.9605, 0.957], ["O", 0.5967, 0.3268, 0.2186], ["O", 0.7711, 0.1251, 0.3702], ["Be", 0.0887, 0.053, 0.9953], ["O", 0.9875, 0.5972, 0.7031], ["O", 0.4668, 0.7003, 0.1563], ["Be", 0.0948, 0.475, 0.2329], ["Be", 0.446, 0.0042, 0.2508], ["O", 0.2434, 0.6547, 0.6908], ["O", 0.0165, 0.5913, 0.257], ["O", 0.4866, 0.5208, 0.2908], ["O", 0.5953, 0.2851, 0.7788], ["Be", 0.466, 0.4725, 0.6377], ["Be", 0.3346, 0.3536, 0.535], ["O", 0.3548, 0.356, 0.163], ["Be", 0.8697, 0.0993, 0.4705], ["Be", 0.8858, 0.906, 0.6099], ["O", 0.4165, 0.3231, 0.6542], ["O", 0.4793, 0.495, 0.7819], ["O", 0.0687, 0.4062, 0.6283], ["O", 0.9024, 0.4967, 0.4709], ["Ti", 0.2441, 0.321, 0.3011], ["O", 0.0591, 0.9381, 0.9064], ["Ti", 0.6142, 0.6552, 0.2369], ["O", 0.0931, 0.414, 0.1011], ["Be", 0.2639, 0.6065, 0.5534], ["Be", 0.2342, 0.088, 0.3649], ["O", 0.1594, 0.7171, 0.8946], ["Ti", 0.2713, 0.6008, 0.8514], ["Ti", 0.6979, 0.4197, 0.1438], ["O", 0.3966, 0.055, 0.1297], ["O", 0.9147, 0.9745, 0.49], ["Be", 0.3399, 0.384, 0.0205], ["O", 0.599, 0.5291, 0.0547], ["Be", 0.8615, 0.091, 0.9486], ["Be", 0.4605, 0.4812, 0.4331], ["O", 0.9264, 0.7659, 0.8281], ["Be", 0.0833, 0.3909, 0.7715], ["O", 0.9636, 0.248, 0.4889], ["Be", 0.4894, 0.1123, 0.4427], ["O", 0.2332, 0.5053, 0.2835], ["O", 0.7368, 0.7486, 0.144], ["O", 0.3515, 0.0971, 0.4461], ["O", 0.1246, 0.5968, 0.4949], ["Be", 0.4214, 0.9579, 0.0412], ["O", 0.2447, 0.6994, 0.1892], ["O", 0.3846, 0.9016, 0.8088], ["Be", 0.6811, 0.0579, 0.2894], ["O", 0.3536, 0.4976, 0.5423], ["O", 0.8607, 0.9661, 0.7295], ["O", 0.4505, 0.893, 0.5548], ["O", 0.7574, 0.6243, 0.6295], ["Ti", 0.944, 0.404, 0.0391], ["O", 0.5692, 0.1832, 0.5334], ["O", 0.3216, 0.6976, 0.4408], ["Be", 0.5361, 0.2515, 0.646], ["O", 0.1448, 0.0517, 0.4704], ["O", 0.3329, 0.5194, 0.0151], ["Be", 0.9121, 0.9026, 0.8528], ["O", 0.39, 0.8799, 0.2786], ["O", 0.592, 0.7346, 0.378], ["O", 0.8666, 0.3674, 0.2013], ["Ti", 0.3339, 0.9421, 0.6665], ["O", 0.2221, 0.1673, 0.2483], ["Ti", 0.7462, 0.4805, 0.5545], ["Ti", 0.8201, 0.6386, 0.7843], ["O", 0.7569, 0.337, 0.0036], ["O", 0.7542, 0.328, 0.454], ["O", 0.184, 0.8689, 0.6332], ["O", 0.0769, 0.3662, 0.3311]]}, "run_times": ["r²SCAN and HSE06 on the channel's crystal in our DFT code (8 atoms): 8 s on 16 vCPUs (Intel Xeon).", "melt, quench and vibrations of the glass with PET-MAD, 6 runs (120 atoms): 2,439 to 3,404 s each on 4 vCPUs (AMD EPYC).", "r²SCAN relaxation of the glass in our DFT code, 6 runs (120 atoms): 126 to 853 s each on 16 vCPUs (AMD EPYC, Intel Xeon).", "levels of the glass in our DFT code, once with HSE06 and twice with dielectric-dependent PBE0, 6 runs (120 atoms): 189 to 798 s each on 16 vCPUs (AMD EPYC, Intel Xeon).", "melt and quench of the insulator on the channel with PET-MAD, 10 runs (295 atoms): 785 to 1,847 s each on 16 vCPUs (AMD EPYC, Intel Xeon).", "r²SCAN relaxation of the stack in our DFT code, 10 runs (391 atoms): 169 to 336 s each on 16 vCPUs (AMD EPYC, Intel Xeon)."]}